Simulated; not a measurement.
{"formula": "Fr2SnBrCl5", "space_group": "I4mm", "property": "spin–orbit splittings at the band edges", "method": {"name": "r²SCAN with spin–orbit coupling", "program": "dft", "known_error": "In our tests on 11 semiconductors with no atom heavier than tellurium, r²SCAN's split-off energies were typically 5% under the measured ones (in Carrier and Wei, arXiv:cond-mat/0403409), while its gaps are usually too narrow, and its spin splittings have had only one test against measurement (Sakano et al., arXiv:1205.3005)."}, "notes": ["The bands, and so the gap, were made self-consistent with spin–orbit coupling, with no atom moved.", "The remaining notes are on the crystal's structure and ground state.", "Nearly all the compounds of Fr from which the hull is built are copies of like elements' compounds, so a missing competing phase is likelier than usual.", "The gap of a halide in r²SCAN+rVV10 is typically 25 to 35% too narrow, by our tests.", "With spin–orbit coupling a gap in r²SCAN+rVV10 is usually too narrow, so it needn't be nearer the real one than the gap without."], "values": {"r²SCAN_gap_without_the_coupling_eV": 2.69, "r²SCAN_gap_with_the_coupling_eV": 2.55, "valence_top_at": "Γ", "conduction_bottom_at": "Γ", "valence_spin_splitting_meV": 0, "valence_spin_splitting_coefficient_α_eV_Å": "under 0.05", "conduction_spin_splitting_meV": 0, "conduction_spin_splitting_coefficient_α_eV_Å": "under 0.05"}, "structure": {"cell": {"a": 7.507, "c": 10.339}, "sites": [["Fr", "4b", 0, 0.5, 0], ["Sn", "2a", 0, 0, 0.2505], ["Br", "2a", 0, 0, 0.5026], ["Cl", "2a", 0, 0, 0.0137], ["Cl", "8c", 0.2318, 0.2318, 0.2503]], "relaxed_in": "r²SCAN+rVV10", "starting_structure": "a guess, made by putting other elements into another crystal's structure, with its cell estimated from like compounds, by learned potentials and a fit to DFT's volumes"}, "ground_state": {"method": "r²SCAN+rVV10", "program": "dft", "energy_above_hull_meV_per_atom": 3, "magnetic_order": "none"}, "notes_on_the_results": {"notes": ["Without the coupling, neither edge is a threefold level that lies clear of the other bands, so no split-off energy is given.", "Spins at the valence edge: the band's two branches lie within 1 meV of each other. Near Γ they have no splitting that is linear in k, or one with a coefficient under 0.05 eV Å. The fit gives about 0.014, which is too small to be resolved here.", "Spins at the conduction edge: the band's two branches lie within 1 meV of each other. Near Γ they have no splitting that is linear in k, or one with a coefficient under 0.05 eV Å. The fit gives about 0.023, which is too small to be resolved here."]}, "run_times": {"this_property": ["r²SCAN single point, 2 runs (9 atoms): 9 s (3×3×3 k-mesh) and 19 s (5×5×5 k-mesh) on 4 vCPUs (Intel Xeon).", "r²SCAN single point with band energies, 2 runs (9 atoms, 3×3×3 k-mesh): 11 s (bands at 10 k-points) and 32 s (bands at 37 k-points) on 4 vCPUs.", "r²SCAN+SOC single point with band energies (9 atoms, 3×3×3 k-mesh, with a search for the band edges over many further k-points): 1.7 min on 16 vCPUs (Intel Xeon).", "Together these used 32 vCPU-minutes."]}}